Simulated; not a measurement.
{"formula": "CaScAgAu", "space_group": "P4mm", "property": "optical response and colour of a metal", "method": {"name": "r²SCAN", "program": "dft", "known_error": "In our tests on 21 metals, its reflectance near 633 nm missed the measured one by 4 percentage points in the median, but by 19 to 28 in copper, TiN and AuAl₂, and in an earlier test by 38 in VN."}, "notes": ["The spectrum is that of independent particles, without local fields or spin–orbit coupling. The free electrons' damping isn't calculated, but taken as 0.1 eV. The transitions between bands are smeared by 0.1 eV, and their lifetimes, which would smooth peaks and dips, are left out.", "A reflectance is a flat surface's at normal incidence, and the colour is that of its mirror reflection in daylight. They and ε are means over polarisations. The film is free-standing and has that mean ε, and the sunlight is AM1.5G. The sphere is far smaller than the wavelength, and a value for a range is a mean over photon energy.", "r²SCAN puts the filled d bands of Ag and Au too high, so any transitions from them begin too low, in a true metal by some tenths of an eV.", "The lowest plasmon is taken as the first energy at which ε₁ rises through zero with an ε₂ under 2, or under 5 if that zero is sharp. The strongest peak of energy loss can lie far higher. Over 8 eV ε₁ often grazes zero, so the plasmon can be many eV wide, and another zero could have counted. Its energy hasn't been tested against measurement."], "values": {"unscreened_plasma_energy_of_free_electrons_eV": 4.98, "least_unscreened_plasma_energy_over_polarisations_eV": 4.48, "polarisation_of_plasmon_and_onset": "across c", "lowest_plasmon_eV": 11.01, "interband_onset_eV": null, "reflectance_percent": {"450 nm": 39, "550 nm": 48, "633 nm": 58, "650 nm": 58}, "permittivity_at_633_nm": {"ε1": -5.8, "ε2": 8.9}, "interband_ε2": {"0.5 eV": 67, "0.75 eV": 49, "1 eV": 15, "1.25 eV": 9.4, "1.5 eV": 9.0, "2 eV": 8.1, "3 eV": 5.9, "5 eV": 4.7}, "plasmonic_quality_−ε1/ε2_at_633_nm": 0.65, "colour_CIELAB": {"L*": 76, "a*": 5, "b*": 13, "C*": 14}, "sunlight_absorbed_by_an_opaque_piece_percent": 37, "daylight_through_a_10_nm_film_percent": 49, "width_of_hyperbolic_range_eV": 0.0, "absorption_of_a_small_sphere_in_water_um2_per_um3": {"400 to 700 nm": 34, "700 to 1350 nm": 7.4}, "mean_interband_ε2_from_800_to_2500_nm": 27}, "structure": {"cell": {"a": 3.487, "c": 7.198}, "sites": [["Ca", "1a", 0, 0, 0], ["Sc", "1a", 0, 0, 0.4843], ["Ag", "1b", 0.5, 0.5, 0.7086], ["Au", "1b", 0.5, 0.5, 0.2847]], "relaxed_in": "r²SCAN", "starting_structure": "a calculated one from the Alexandria database"}, "ground_state": {"method": "r²SCAN", "program": "dft", "energy_above_hull_meV_per_atom": 27, "magnetic_order": "none"}, "notes_on_the_results": {"notes": ["The free electrons' plasma energy is 4.98 eV (5.2 across c and 4.5 along c). The plasmon is given for light polarised across c, where the crystal conducts best. That polarisation's ε₁ first rises through zero at 3.03 eV, but with an ε₂ of 5.6 that is too damped to count as a plasmon. The lowest zero that is sharp, or has little loss, is the plasmon at 11.01 eV.", "Up to 8 eV, the mean ε₂ of the transitions between bands has local peaks of 6.4 at 4.4 eV and 6.9 at 6.3 eV. For light polarised across c, the ε₂ of the transitions between bands is already over 1 at 0.3 eV, the lowest energy that is looked at, so no onset is given. A clear window, in which it stays under 1 just above the plasmon, is looked for only where the plasmon lies under 5 eV.", "At 633 nm, depending on the polarisation, it reflects 61% across c and 54% along c, a contrast of 7 points.", "Between 0.5 and 5 eV, a small sphere of it in water absorbs with its most prominent peak at 3.63 eV, where its cross-section for each volume is 51 μm² per μm³ and ε is −0.33 + 4.9i for the polarisation that absorbs most. The sphere's plasmon needs ε₁ near −3.5 and a small ε₂.", "From 3.23 eV to 3.70 eV, ε₁ is negative for one polarisation and positive for another, and that is the widest of several such stretches. But to count as hyperbolic it has to be larger in size than ε₂ in both, and no such range is 0.05 eV wide. Within that stretch it comes nearest at 3.46 eV, where ε is −0.80 + 5.7i across c and 0.87 + 6.1i along c."]}, "run_times": {"this_property": ["r²SCAN single point with independent-particle optics (4 atoms, 648 k-points, 324-point k-mesh for the optics, 68 bands, k·p interpolation between the k-points): 36 s on 4 vCPUs (AMD EPYC)."]}}